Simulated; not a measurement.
{"formula": "BaPd", "space_group": "P6_3/mmc", "property": "orbital make-up of the electronic states", "method": {"name": "r²SCAN, with Löwdin's projections of the states", "program": "our DFT code", "known_error": "In our tests on 61 crystals, our DFT code and VASP agreed within 0.05 eV on a centre and 1 point on a share nine times in ten, but another choice of orbitals often changes a share by 10 to 60% of itself, and typically moves a centre by 0.1 eV, or by 0.3 for an early metal's d and 0.7 for a metal's p."}, "notes": ["Our DFT code projects the states on free atoms' orbitals, made orthogonal by Löwdin's method, and our own script averages over energy, so counts and shares are approximate.", "A shell's centre is the mean energy of the middle 80% of its filled states, over all its element's atoms, and its marks are the means around their 10% and 90% points. Its count includes its share of the bonds, so a formally empty shell has one too.", "Energies are from the Fermi level, and states are counted down to −12 eV, or −17 for Ba 5p. A shell may have gaps between its marks, so its centre is a mean and needn't be a level. Weight in a distant band can pull a mark far out, and the centre too.", "Densities of states are of both spins, and are converged to about 5%, except beside narrow peaks and in dips. Those at the Fermi level are averaged over about 0.1 eV, so beside a steep edge they take in its tail.", "The rest of the states lies in shells that aren't named, such as most elements' outer s, or in no orbital, as between the atoms. Most metals' empty p shells aren't projected on, so their neighbours' counts and shares take in part of that weight.", "The empty d shell of Ba is projected on for the shares, and not for the counts.", "The d shell of Ba is wide enough to take in part of the neighbours' states, so its weight at the Fermi level can be too high.", "These states are calculated without spin–orbit coupling, which would split Ba 5p."], "structure": {"cell": {"a": 5.1, "c": 5.528}, "sites": [["Ba", "2c", "1/3", "2/3", 0.25], ["Pd", "2a", 0, 0, 0]], "relaxed_in": "r²SCAN", "starting_structure": "a calculated one from the Materials Project"}, "values": {"filled_shells": {"Ba 5p": {"electrons_per_atom": 6.0, "centre_eV": -14.08, "lower_mark_eV": -14.4, "upper_mark_eV": -13.8}, "Pd 4d": {"electrons_per_atom": 9.6, "centre_eV": -2.76, "lower_mark_eV": -3.5, "upper_mark_eV": -1.8}}, "states_at_the_fermi_level_per_eV_per_atom": 0.23, "mean_states_per_eV_per_atom_in_ranges_from_the_fermi_level": {"−1.5 to 0 eV": 0.28, "−0.3 to 0 eV": 0.23, "0 to 0.3 eV": 0.39, "0 to 1.5 eV": 0.81}, "shares_at_the_fermi_level_percent": {"Ba 5d": 64, "Pd 4d": 8, "the rest": 28}, "states_at_the_fermi_level_per_eV_per_atom_of_its_element": {"Ba 5d": 0.3, "Pd 4d": 0.036}}, "ground_state": {"method": "r²SCAN", "program": "our DFT code", "energy_above_hull_meV_per_atom": 0, "magnetic_order": "none"}, "notes_on_the_results": {"notes": ["Within 1.5 eV of the Fermi level the density of states, per eV and atom and averaged over about 0.1 eV, is highest (1.50) at +1.35 eV. Within 1.5 eV of the Fermi level it is lowest (0.16) at −0.10 eV."]}, "run_times": {"this_property": ["Our DFT code, r²SCAN single point with density of states, 2 runs (4 atoms, 448 k-points, 2,700-point k-mesh for the density of states): 19 to 20 s each on 4 vCPUs (AMD EPYC).", "Of these, the runs added for the analysis of the shells (methods run: r²SCAN) used 76 vCPU-seconds.", "Of these, the runs added for the analysis of the Fermi level (methods run: r²SCAN) used 80 vCPU-seconds.", "A calculation may also rest on runs that weren't added for it."]}}